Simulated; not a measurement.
{"material": "amorphous HfO₂", "defect": "interstitial Fe", "method": "These results are calculated by density functional theory, in the hybrid HSE06 unless a key names another functional. The film is modelled by 6 periodic cells, with no surface, which were chosen from 12 for a low energy and a wide gap. First the learned potential PET-MAD-S 1.6 quenched them from the melt at about 70 K/ps, with springs to keep hot anions from pairing. r²SCAN then aged each by keeping whichever of over 100 local disturbances lowered it, and r²SCAN+rVV10 relaxed it to zero stress. Plain r²SCAN then relaxed its atoms once more. Each site is a random hollow of a cell. The film only relaxes about the defect, and isn't melted or annealed with it, so an impurity that was there during growth may be bonded otherwise. The search can move the defect by a bond or more, and to another place at each charge. Our plane-wave PAW DFT code relaxed each charge at fixed volume and spin, first in r²SCAN (500 eV) from distorted starts and from the neighbouring charges' structures, and then in HSE06 (450 eV) from the best of those, at Γ. Spin–orbit coupling and zero-point motion are left out. Charged cells have Kumagai and Oba's correction, and vertical levels that of Gake et al., both in our own code, with the film's dielectric constants from perturbation theory in r²SCAN, at Γ in one to three of its cells.", "known_error": "In our tests, mostly on vacancies, H and main-group guests in oxides and nitrides, a site's thermodynamic level in HSE06 moved by 0.05 eV in VASP at the same structures (root mean square), by 0.2 in a cell four times as large, and by 0.2 with 60% more starts, which moved a mean of six sites by 0.1. Most hardly moved, and a few by 1 eV or more. Those starts moved HSE06's vertical levels by 0.4 eV, and formation energies in both HSE06 and r²SCAN by 0.2, apart from two sites in Si₃N₄. Where we compared them, HSE06's gaps of such cells lay from about 1.5 eV under measured ones (SiO₂ and AlN) to about 1 over (Nb₂O₅), so whether a level near an edge is in a real film's gap isn't settled.", "check_against_measurements": "In HSE06, eleven vertical levels in amorphous oxides were 0.9 eV from measured absorption, photoemission and detrapping energies (root mean square), which misses our bar of 0.6, though an absorption also has the attraction that these leave out. The error in a change was 1.2 eV, against 2.1 for predicting none. HSE06's thermodynamic levels in two silicate glasses failed against redox potentials in melts: under 80% of pairs were in order, and changes were worse than predicting none. A melt compensates each charge and these cells don't, and the errors follow the defect's charge, by about 1 eV for each unit.", "definitions": "A level is the Fermi level at which two relaxed charges are equal in energy, whatever barrier lies between them. A vertical level keeps the atoms of its first charge, and has no attraction between electron and hole. Each method's edges are its own highest filled and lowest empty levels of the same cell with nothing added. They can be tail states, and they and the film's own traps can lie on the miscoordinated atoms that a fast quench leaves. U is the level at which a charge gains an electron less that at which it loses one. It is given only at sites where every carrier is on or beside the defect, and the spin on the Fe changes in both steps with no bond between anions made or broken, so its mean needn't be the difference of the mean levels. A carrier counts as spread if under about half of it lies in a sphere of 15 atoms' volume. So small a cell can't hold a shallow, hydrogen-like state. A state with no unpaired electron is spin-restricted. Each method has its own state of each charge, which is the lowest that it found, except that one with a spread carrier has to be 0.7 eV lower to count, and one with a carrier trapped elsewhere 0.5 eV. Charges that weren't tried can be lower, as the film itself can trap further carriers. A bond is any contact within 0.45 Å of the covalent radii's sum that no third atom bridges at over 80°. Formation energies have the Fermi level at the method's own valence edge, and exchange atoms with bcc Fe. They leave out what the glass itself gained, where undoing the defect shows a gain. If the Fe held all the change, its formal valence would be the charge. An atom's spin or share is that in its Voronoi cell.", "charges_tried": ["+4", "+3", "+2", "+1", "0"], "site": "5 of 6", "place_angstrom": [2.2, 1.72, 6.74], "the_host_cells_atoms_by_number_of_bonds_in_r2scan": {"Hf": {"5": 1, "6": 17, "7": 16, "8": 1, "9": 1}, "O": {"2": 2, "3": 48, "4": 22}}, "structure_before_relaxing_made_from_the_r2scan_host": {"lattice_angstrom": [[11.121, 0.202, -0.323], [0.203, 11.042, -0.149], [-0.323, -0.149, 10.817]], "positions_angstrom": {"Hf1": [4.98, 5.27, 3.17], "Hf2": [10.66, 5.91, 9.07], "Hf3": [10.78, 9.32, 4.62], "Hf4": [8.72, 0.39, 9.89], "Hf5": [2.32, 7.56, 9.04], "Hf6": [1.1, 0.61, 3.82], "Hf7": [5.89, 2.84, 9.09], "Hf8": [9.4, 3.11, 7.99], "Hf9": [2.0, 3.44, 8.98], "Hf10": [10.93, 4.09, 4.29], "Hf11": [3.6, 10.79, 1.56], "Hf12": [7.27, 9.58, 3.83], "Hf13": [7.41, 6.51, 8.43], "Hf14": [3.95, 2.83, 0.96], "Hf15": [3.06, 3.45, 5.33], "Hf16": [5.07, 8.08, 0.46], "Hf17": [4.77, 7.04, 6.09], "Hf18": [9.9, 5.91, 1.85], "Hf19": [1.32, 6.04, 6.31], "Hf20": [1.15, 1.34, 0.29], "Hf21": [9.69, 2.65, 1.61], "Hf22": [2.74, 8.35, 3.7], "Hf23": [10.43, 8.99, 8.41], "Hf24": [6.66, 0.23, 1.15], "Hf25": [2.11, 5.66, 0.87], "Hf26": [8.87, 1.4, 5.24], "Hf27": [3.83, 10.67, 5.91], "Hf28": [0.79, 0.04, 7.75], "Hf29": [7.2, 9.42, 6.94], "Hf30": [5.41, 1.33, 4.02], "Hf31": [8.52, 8.48, 0.38], "Hf32": [6.93, 5.32, 0.62], "Hf33": [4.43, 10.72, 9.2], "Hf34": [6.43, 3.91, 5.71], "Hf35": [0.59, 8.79, 1.26], "Hf36": [8.18, 6.65, 5.09], "O37": [8.67, 4.35, 1.07], "O38": [10.14, 7.97, 1.64], "O39": [5.57, 1.1, 10.1], "O40": [9.6, 5.77, 3.84], "O41": [1.12, 7.64, 5.08], "O42": [0.56, 7.69, 10.29], "O43": [5.56, 6.47, 1.66], "O44": [5.19, 10.17, 0.38], "O45": [9.01, 8.42, 4.2], "O46": [1.25, 2.38, 4.8], "O47": [3.94, 3.25, 9.78], "O48": [5.96, 7.8, 7.59], "O49": [0.91, 9.47, 3.23], "O50": [6.46, 4.76, 9.46], "O51": [1.7, 5.43, 9.55], "O52": [2.92, 0.15, 7.9], "O53": [0.31, 6.98, 7.92], "O54": [10.58, -0.02, 9.11], "O55": [3.12, 10.57, 3.61], "O56": [3.07, 6.75, 7.3], "O57": [9.07, 7.45, 9.44], "O58": [3.5, 6.95, 0.02], "O59": [9.49, 2.67, 3.74], "O60": [3.82, 1.52, 5.39], "O61": [0.0, 3.83, 8.78], "O62": [4.81, 3.33, 3.99], "O63": [5.56, 10.47, 4.6], "O64": [1.73, 7.18, 2.15], "O65": [0.06, 5.55, 0.54], "O66": [4.97, 1.23, 2.02], "O67": [7.13, 9.21, 1.81], "O68": [4.55, 5.03, 5.66], "O69": [10.21, 1.58, 6.78], "O70": [8.44, 3.38, 6.28], "O71": [6.57, 8.01, 5.03], "O72": [6.51, 7.24, 10.26], "O73": [10.36, 2.31, -0.39], "O74": [5.53, 10.49, 7.42], "O75": [10.8, 5.14, 6.0], "O76": [7.87, 2.03, 8.84], "O77": [2.0, 3.34, 0.27], "O78": [7.16, 0.42, 3.14], "O79": [8.53, 7.67, 6.91], "O80": [7.39, 10.06, 10.35], "O81": [1.75, 4.89, 4.66], "O82": [3.7, 8.69, 5.56], "O83": [8.36, -1.0, 8.35], "O84": [6.99, 5.67, 6.59], "O85": [2.42, 1.56, 2.18], "O86": [3.38, 4.58, 2.01], "O87": [4.05, 6.82, 4.01], "O88": [1.18, 1.61, 9.02], "O89": [6.84, 5.29, 4.09], "O90": [5.77, 3.83, 1.31], "O91": [3.92, 8.78, 2.04], "O92": [2.39, 3.99, 7.09], "O93": [8.87, 5.04, 8.53], "O94": [8.27, 1.39, 0.86], "O95": [10.12, 9.84, -0.04], "O96": [8.08, 10.58, 5.48], "O97": [11.11, 1.24, 1.8], "O98": [1.44, 9.28, 8.47], "O99": [1.82, 10.35, 0.72], "O100": [5.49, 3.0, 7.24], "O101": [10.67, 9.74, 6.53], "O102": [1.69, 10.79, 5.66], "O103": [6.91, 2.06, 5.01], "O104": [10.45, 11.26, 4.11], "O105": [3.31, 0.96, -0.1], "O106": [8.13, 6.72, 1.45], "O107": [3.96, 8.71, 9.39], "O108": [11.02, 4.19, 2.27], "Fe109": [2.2, 1.72, 6.74]}}, "gap_in_hse06_ev": 5.72, "gap_in_r2scan_ev": 4.56, "levels": [{"charges": "+4/+3", "above_valence_edge_in_hse06_ev": 0.39, "below_conduction_edge_in_hse06_ev": 5.33, "above_valence_edge_in_r2scan_ev": 0.25}, {"charges": "+3/+2", "above_valence_edge_in_hse06_ev": 2.27, "below_conduction_edge_in_hse06_ev": 3.45, "above_valence_edge_in_r2scan_ev": 1.67}, {"charges": "+2/+1", "above_valence_edge_in_hse06_ev": 3.89, "below_conduction_edge_in_hse06_ev": 1.82, "above_valence_edge_in_r2scan_ev": 2.79}, {"charges": "+1/0", "above_valence_edge_in_hse06_ev": 4.28, "below_conduction_edge_in_hse06_ev": 1.43, "above_valence_edge_in_r2scan_ev": 3.36}], "vertical_levels": [{"from_charge": "+4", "to_charge": "+3", "above_valence_edge_in_hse06_ev": 2.05, "below_conduction_edge_in_hse06_ev": 3.67}, {"from_charge": "+3", "to_charge": "+2", "above_valence_edge_in_hse06_ev": 3.77, "below_conduction_edge_in_hse06_ev": 1.94}, {"from_charge": "+2", "to_charge": "+3", "above_valence_edge_in_hse06_ev": 0.89, "below_conduction_edge_in_hse06_ev": 4.82}, {"from_charge": "+2", "to_charge": "+1", "above_valence_edge_in_hse06_ev": 5.15, "below_conduction_edge_in_hse06_ev": 0.57}, {"from_charge": "+1", "to_charge": "+2", "above_valence_edge_in_hse06_ev": 2.34, "below_conduction_edge_in_hse06_ev": 3.38}, {"from_charge": "+1", "to_charge": "0", "above_valence_edge_in_hse06_ev": 5.14, "below_conduction_edge_in_hse06_ev": 0.58}, {"from_charge": "0", "to_charge": "+1", "above_valence_edge_in_hse06_ev": 3.36, "below_conduction_edge_in_hse06_ev": 2.36}], "u_by_charge_in_hse06_ev": {"+3": 1.88, "+2": 1.63, "+1": 0.39}, "gained_by_the_glass_itself_in_r2scan_ev": 0.01, "states_in_hse06": [{"charge": "+4", "unpaired_electrons": 4, "carriers": "on or beside the defect", "lowest_of_the_charges_tried_at_fermi_levels": "below 0.39 eV", "formation_energy_in_r2scan_ev": -5.27, "correction_included_in_hse06_ev": 2.06, "bonds_of_the_added_Fe": "O at 1.75, O at 1.80, O at 1.85, O at 1.88, O at 1.90 Å", "atoms_with_most_spin": [{"atom": "Fe109", "spin": 3.41}, {"atom": "O92", "spin": 0.19, "from_the_added_atom_angstrom": 1.9, "bonds": "Fe at 1.90, Hf at 2.01, Hf at 2.11 Å"}, {"atom": "O52", "spin": 0.14, "from_the_added_atom_angstrom": 1.8, "bonds": "Fe at 1.85, Hf at 2.18, Hf at 2.19, Hf at 2.39 Å"}, {"atom": "O100", "spin": 0.1, "from_the_added_atom_angstrom": 1.8, "bonds": "Fe at 1.80, Hf at 2.10, Hf at 2.10 Å"}], "other_minima": [{"uncorrected_energy_over_this_in_hse06_ev": -0.32, "unpaired_electrons": 6, "carriers": "some trapped elsewhere in the film"}], "unpaired_electrons_tried_in_either_method": [0, 2, 4, 6], "starts": {"HSE06": 2, "r²SCAN": 35}, "largest_force_ev_per_angstrom": 0.018, "relaxed_positions_of_atoms_that_moved_over_0.15_angstrom": {"Hf1": [5.03, 5.31, 3.34], "Hf7": [6.09, 2.69, 9.46], "Hf8": [9.59, 3.02, 8.18], "Hf10": [10.73, 4.2, 4.27], "Hf14": [3.87, 2.84, 1.35], "Hf15": [2.91, 3.49, 4.99], "Hf18": [9.89, 5.83, 1.69], "Hf19": [1.09, 6.32, 6.27], "Hf23": [10.15, 8.94, 8.24], "Hf33": [4.17, 10.56, 9.18], "Hf34": [6.66, 3.96, 5.88], "Hf36": [8.42, 6.63, 5.14], "O39": [5.52, 0.86, 9.99], "O40": [9.44, 5.68, 3.61], "O42": [0.61, 7.86, 10.21], "O43": [5.55, 6.3, 1.67], "O47": [3.97, 2.9, 9.02], "O48": [5.99, 7.62, 7.57], "O52": [3.08, 0.74, 7.77], "O53": [0.33, 7.15, 7.96], "O54": [10.59, -0.24, 9.07], "O60": [4.07, 1.71, 5.6], "O61": [0.11, 4.06, 8.26], "O62": [4.53, 3.2, 3.53], "O68": [4.66, 4.87, 5.59], "O70": [8.56, 3.26, 6.44], "O74": [5.28, 10.29, 7.37], "O75": [10.35, 5.75, 5.76], "O77": [2.22, 3.43, 0.22], "O79": [8.63, 7.84, 6.98], "O81": [1.55, 4.94, 4.87], "O84": [7.36, 5.64, 6.62], "O86": [3.39, 4.72, 2.1], "O88": [0.96, 1.71, 9.1], "O90": [5.7, 3.57, 0.59], "O92": [2.64, 3.46, 6.98], "O93": [9.0, 4.96, 8.73], "O95": [10.04, 9.93, 0.17], "O98": [2.21, 9.67, 8.49], "O100": [5.77, 2.79, 7.39], "O101": [10.87, 9.72, 6.53], "O103": [6.96, 2.25, 4.86], "O107": [4.2, 8.51, 9.4], "Fe109": [4.06, 2.26, 7.39]}}, {"charge": "+3", "unpaired_electrons": 5, "carriers": "on or beside the defect", "lowest_of_the_charges_tried_at_fermi_levels": "above 0.39 eV and below 2.27 eV", "formation_energy_in_r2scan_ev": -5.03, "correction_included_in_hse06_ev": 1.22, "bonds_of_the_added_Fe": "O at 1.81, O at 1.89, O at 1.98, O at 2.00, O at 2.15 Å", "atoms_with_most_spin": [{"atom": "Fe109", "spin": 4.18}, {"atom": "O92", "spin": 0.28, "from_the_added_atom_angstrom": 1.8, "bonds": "Fe at 1.81, Hf at 2.01, Hf at 2.78 Å"}, {"atom": "O100", "spin": 0.15, "from_the_added_atom_angstrom": 1.9, "bonds": "Fe at 1.89, Hf at 2.00, Hf at 2.09 Å"}, {"atom": "O52", "spin": 0.12, "from_the_added_atom_angstrom": 2.0, "bonds": "Fe at 1.98, Hf at 2.14, Hf at 2.21, Hf at 2.33 Å"}], "other_minima": [{"uncorrected_energy_over_this_in_hse06_ev": 0.34, "unpaired_electrons": 5}], "unpaired_electrons_tried_in_either_method": [1, 3, 5], "starts": {"HSE06": 2, "r²SCAN": 23}, "largest_force_ev_per_angstrom": 0.027, "relaxed_positions_of_atoms_that_moved_over_0.15_angstrom": {"Hf1": [5.01, 5.47, 3.38], "Hf6": [0.93, 0.53, 3.77], "Hf7": [6.13, 2.82, 9.2], "Hf8": [9.75, 3.01, 8.07], "Hf9": [1.97, 3.61, 8.95], "Hf10": [10.55, 4.1, 4.42], "Hf13": [7.55, 6.42, 8.43], "Hf14": [4.19, 2.56, 0.42], "Hf15": [2.65, 3.22, 4.03], "Hf17": [4.66, 7.19, 6.21], "Hf18": [9.89, 5.8, 1.73], "Hf20": [0.94, 0.97, 0.06], "Hf23": [10.23, 8.9, 8.31], "Hf25": [2.27, 5.65, 0.97], "Hf27": [3.8, 10.76, 5.73], "Hf30": [5.6, 1.49, 3.96], "Hf33": [4.14, 10.52, 9.08], "Hf34": [6.48, 4.11, 5.69], "Hf36": [8.46, 6.62, 5.14], "O37": [8.67, 4.32, 0.91], "O39": [5.33, 1.08, 10.11], "O40": [9.4, 5.61, 3.62], "O42": [0.55, 7.92, 10.17], "O43": [5.45, 6.24, 1.58], "O44": [5.05, 10.19, 0.32], "O46": [0.9, 2.31, 4.71], "O47": [3.94, 2.97, 9.2], "O48": [6.08, 7.61, 7.6], "O50": [6.51, 4.82, 9.29], "O52": [3.07, 0.77, 7.67], "O54": [10.74, -0.2, 9.22], "O59": [9.31, 2.53, 3.59], "O60": [3.8, 1.77, 5.24], "O61": [0.14, 4.17, 8.24], "O62": [5.0, 3.47, 3.9], "O63": [5.48, 10.65, 4.47], "O65": [0.26, 5.53, 0.57], "O68": [4.84, 5.25, 5.75], "O69": [10.14, 1.27, 6.96], "O70": [9.25, 3.35, 6.05], "O71": [6.58, 8.18, 5.17], "O73": [10.32, 2.26, -0.56], "O74": [5.32, 10.3, 7.36], "O75": [10.36, 5.85, 5.75], "O77": [2.49, 3.62, 0.24], "O79": [8.67, 7.83, 7.01], "O81": [1.39, 4.74, 4.78], "O82": [3.59, 8.81, 5.6], "O84": [7.54, 5.48, 6.63], "O85": [2.51, 1.72, 2.68], "O86": [3.19, 4.66, 2.57], "O87": [4.0, 6.93, 4.15], "O88": [0.92, 1.82, 9.0], "O89": [6.92, 5.44, 4.14], "O90": [5.91, 3.6, 0.47], "O91": [4.04, 8.85, 2.14], "O92": [2.55, 3.78, 7.03], "O93": [9.05, 4.91, 8.77], "O94": [8.17, 1.41, 0.72], "O95": [10.02, 9.91, 0.11], "O97": [11.15, 1.26, 1.64], "O98": [2.22, 9.73, 8.56], "O99": [1.84, 10.31, 0.94], "O100": [5.66, 3.0, 7.26], "O101": [10.96, 9.69, 6.62], "O103": [7.0, 2.2, 5.14], "O105": [3.07, 0.91, -0.07], "O107": [4.21, 8.49, 9.37], "Fe109": [3.84, 2.51, 7.11]}}, {"charge": "+2", "unpaired_electrons": 4, "carriers": "on or beside the defect", "lowest_of_the_charges_tried_at_fermi_levels": "above 2.27 eV and below 3.89 eV", "formation_energy_in_r2scan_ev": -3.35, "correction_included_in_hse06_ev": 0.74, "bonds_of_the_added_Fe": "O at 1.88, O at 1.93, O at 2.00, O at 2.18, O at 2.25 Å", "atoms_with_most_spin": [{"atom": "Fe109", "spin": 3.61}], "other_minima": [{"uncorrected_energy_over_this_in_hse06_ev": 0.15, "unpaired_electrons": 4}], "unpaired_electrons_tried_in_either_method": [0, 2, 4], "starts": {"HSE06": 2, "r²SCAN": 25}, "largest_force_ev_per_angstrom": 0.013, "relaxed_positions_of_atoms_that_moved_over_0.15_angstrom": {"Hf7": [6.2, 2.77, 9.39], "Hf8": [9.85, 2.96, 8.06], "Hf10": [10.56, 4.13, 4.45], "Hf13": [7.53, 6.39, 8.43], "Hf14": [4.04, 2.74, 0.7], "Hf15": [2.85, 3.42, 5.12], "Hf17": [4.61, 7.06, 6.18], "Hf19": [1.04, 6.3, 6.31], "Hf23": [10.21, 8.94, 8.41], "Hf30": [5.54, 1.43, 4.0], "Hf33": [4.14, 10.52, 9.13], "Hf34": [6.31, 4.07, 5.77], "Hf36": [8.35, 6.64, 5.14], "O37": [8.71, 4.36, 0.92], "O39": [5.45, 0.99, 10.05], "O40": [9.28, 5.54, 3.66], "O47": [3.94, 3.1, 9.5], "O48": [6.0, 7.54, 7.56], "O52": [2.98, 0.62, 7.75], "O53": [0.33, 7.12, 8.04], "O54": [10.7, -0.2, 9.16], "O56": [2.9, 6.78, 7.29], "O59": [9.34, 2.57, 3.63], "O61": [0.21, 4.21, 8.15], "O63": [5.51, 10.57, 4.5], "O68": [4.54, 5.04, 5.89], "O69": [10.11, 1.23, 6.92], "O70": [9.36, 3.35, 6.05], "O71": [6.61, 8.12, 5.14], "O74": [5.3, 10.27, 7.36], "O75": [10.27, 5.95, 5.74], "O76": [8.03, 2.03, 8.78], "O79": [8.57, 7.79, 7.03], "O81": [1.42, 4.85, 4.98], "O84": [7.44, 5.45, 6.61], "O86": [3.56, 4.49, 1.89], "O87": [3.87, 6.71, 4.1], "O88": [0.8, 1.82, 8.92], "O89": [6.72, 5.43, 4.2], "O90": [5.96, 3.58, 0.65], "O92": [2.64, 3.46, 7.04], "O93": [9.07, 4.88, 8.7], "O94": [8.18, 1.46, 0.73], "O98": [2.18, 9.6, 8.57], "O100": [5.78, 2.99, 7.45], "O101": [10.89, 9.63, 6.63], "O103": [6.97, 2.25, 5.12], "O107": [4.22, 8.48, 9.4], "O108": [10.94, 4.12, 2.39], "Fe109": [4.1, 2.16, 7.46]}}, {"charge": "+1", "unpaired_electrons": 3, "carriers": "on or beside the defect", "lowest_of_the_charges_tried_at_fermi_levels": "above 3.89 eV and below 4.28 eV", "formation_energy_in_r2scan_ev": -0.57, "correction_included_in_hse06_ev": 0.31, "bonds_of_the_added_Fe": "O at 1.90, O at 1.95, O at 2.02, O at 2.16 Å", "atoms_with_most_spin": [{"atom": "Fe109", "spin": 3.09}], "other_minima": [{"uncorrected_energy_over_this_in_hse06_ev": 0.21, "unpaired_electrons": 3}], "unpaired_electrons_tried_in_either_method": [1, 3, 5], "starts": {"HSE06": 2, "r²SCAN": 19}, "largest_force_ev_per_angstrom": 0.032, "relaxed_positions_of_atoms_that_moved_over_0.15_angstrom": {"Hf7": [6.03, 2.75, 9.17], "Hf8": [9.83, 2.94, 8.07], "Hf10": [10.56, 4.15, 4.47], "Hf13": [7.49, 6.37, 8.43], "Hf15": [2.88, 3.42, 5.23], "Hf17": [4.62, 7.0, 6.13], "Hf19": [1.0, 6.37, 6.3], "Hf27": [3.78, 10.61, 5.75], "Hf34": [6.23, 4.06, 5.71], "O39": [5.64, 1.11, 10.27], "O40": [9.21, 5.52, 3.66], "O41": [1.09, 7.76, 4.96], "O48": [5.93, 7.51, 7.57], "O53": [0.27, 7.04, 8.06], "O56": [2.86, 6.78, 7.26], "O59": [9.37, 2.59, 3.59], "O61": [0.21, 4.11, 8.23], "O68": [4.44, 4.99, 5.99], "O69": [10.12, 1.24, 6.9], "O70": [9.36, 3.34, 6.03], "O75": [10.25, 5.94, 5.72], "O81": [1.43, 4.82, 5.14], "O84": [7.35, 5.39, 6.63], "O87": [3.91, 6.67, 4.04], "O88": [0.93, 1.74, 8.91], "O89": [6.64, 5.46, 4.21], "O92": [2.73, 3.19, 7.15], "O93": [9.0, 4.84, 8.66], "O100": [5.66, 2.86, 7.28], "O103": [6.98, 2.27, 5.09], "O108": [10.96, 4.2, 2.42], "Fe109": [4.12, 1.75, 7.39]}}, {"charge": "0", "unpaired_electrons": 2, "carriers": "on or beside the defect", "lowest_of_the_charges_tried_at_fermi_levels": "above 4.28 eV", "formation_energy_in_r2scan_ev": 2.79, "bonds_of_the_added_Fe": "O at 1.95, O at 2.00, O at 2.10, O at 2.22 Å", "atoms_with_most_spin": [{"atom": "Fe109", "spin": 2.51}, {"atom": "Hf7", "spin": -0.14, "from_the_added_atom_angstrom": 2.7, "bonds": "O at 1.94, O at 2.00, O at 2.09, O at 2.16, O at 2.19 Å"}, {"atom": "Hf33", "spin": -0.14, "from_the_added_atom_angstrom": 2.8, "bonds": "O at 2.10, O at 2.10, O at 2.13, O at 2.15, O at 2.17, O at 2.18 Å"}], "other_minima": [{"uncorrected_energy_over_this_in_hse06_ev": 0.35, "unpaired_electrons": 2}], "unpaired_electrons_tried_in_either_method": [0, 2, 4], "starts": {"HSE06": 2, "r²SCAN": 21}, "largest_force_ev_per_angstrom": 0.029, "relaxed_positions_of_atoms_that_moved_over_0.15_angstrom": {"Hf8": [9.69, 2.97, 8.04], "Hf9": [2.13, 3.37, 9.02], "Hf10": [10.56, 4.15, 4.45], "Hf15": [2.87, 3.43, 5.19], "Hf19": [1.02, 6.36, 6.26], "Hf27": [3.74, 10.63, 5.75], "Hf34": [6.21, 4.06, 5.71], "O39": [5.63, 1.15, 10.32], "O40": [9.24, 5.56, 3.65], "O41": [1.08, 7.76, 4.94], "O46": [1.08, 2.41, 4.73], "O47": [4.01, 3.45, 10.03], "O48": [5.92, 7.54, 7.56], "O56": [2.86, 6.78, 7.23], "O59": [9.35, 2.6, 3.58], "O60": [3.75, 1.52, 5.24], "O61": [0.19, 3.96, 8.36], "O68": [4.43, 5.03, 5.9], "O69": [10.12, 1.27, 6.89], "O70": [9.3, 3.36, 6.01], "O73": [10.38, 2.36, -0.55], "O75": [10.26, 5.9, 5.74], "O81": [1.42, 4.85, 5.06], "O84": [7.31, 5.42, 6.62], "O89": [6.67, 5.47, 4.2], "O90": [5.78, 3.92, 1.51], "O92": [2.66, 3.32, 7.1], "O93": [8.98, 4.87, 8.62], "O103": [6.97, 2.26, 5.13], "Fe109": [4.03, 1.77, 7.43]}}]}